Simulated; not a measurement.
{"material": "A free film of tetragonal (P4₂/nmc) ZrO2 with (001) faces, 6 layers of cations thick, at its crystal's own lattice, with 1 × (3 O replaced by 2 N) on each face of the cell", "series": ["A free film of tetragonal (P4₂/nmc) ZrO2 with (001) faces, 6 layers of cations thick, at its crystal's own lattice, with both faces ended alike. What changes is the ending.", "A free film of a compound in the phase tetragonal (P4₂/nmc) with (001) faces, 6 layers of cations thick, at its crystal's own lattice, with 1 × (3 O replaced by 2 N) on each face of the cell. What changes is the compound.", "A free film of ZrO2 with faces that come from the fluorite cube's {100}, 6 layers of cations thick, at its crystal's own lattice, with 1 × (3 O replaced by 2 N) on each face of the cell. What changes is the phase and its face."], "method": "Plane-wave PAW DFT in VASP 6.6.1, with static nuclei and a 600 eV cutoff, on a neutral periodic film of Zr12O18N4 with 14 Å of vacuum and a dipole correction. It was cut from the crystal's r²SCAN+rVV10 structure (indexed on a cell of 3.595, 3.595 and 5.204 Å at 90.0°, 90.0° and 90.0°), with a face of 5.084 × 5.084 Å at 90.0°. Energies are on a 2×2 k-mesh that is shifted off Γ. Levels are on a 2×2 one with Γ, which can miss a band's edge, and so are HSE06's energies, as differences from r²SCAN+rVV10's. One-shot HSE06 is HSE06's energy and levels on r²SCAN+rVV10's orbitals, without self-consistency. There is no vibrational energy, substrate or electrode. The learned potential PET-MAD, with an electrostatic term of ours, relaxed 537 arrangements of a face on 1 cut of the crystal, with the inside held, and then 47 whole films. With its steps, r²SCAN+rVV10 relaxed 4 structures, and this is the lowest that keeps the phase. The others ended -0.61, -0.62 and -1.93 eV from it. One that only DFT keeps may have little or no barrier against leaving its phase. No larger cell was searched, and no other phase unless the film fell into it. Every atom was free, with no symmetry. The other functionals' values are single points on that structure and on its crystal's. By our own marks, a film keeps its phase if at most a twentieth of its middle layers' bonds break, as few are new, and as vectors they lie within 0.3 Å of the crystal's on average, and keep 40% of the differences between their lengths. A bond that moves by over 1.2 Å counts as broken.", "known_errors": ["We have no measured energy for this sort of ending.", "The crystals' ionisation energies in HSE06, one-shot or self-consistent, against 9 from photoemission on oxides and GaN: 7% off on average (our mark is 10%), and 3 are too large in size; the changes between them are 71% off (mark 50%), and 24 of 27 go the right way. This missed our marks.", "A search with twice the effort, from another seed, found a lower form, by over 0.02 J/m², in 3 of 34 films with an ending or moved ions that keep their phase. The largest gain was 0.09 J/m², or 8% of their mean surface energy.", "The records give the forms so found, but a film with no such start may have missed as much.", "In PBEsol, Quantum ESPRESSO's energies for each area differ from VASP's by 1.1% on average, in 82 of our bare films.", "On average over the 319 of our bare ZrO2 films that had both, one-shot HSE06 differs from self-consistent HSE06 by 0.2% in the energy for each area, +0.05 eV (+0.6%) in the ionisation energy and +0.12 eV (+2.4%) in the gap."], "doubts": ["Some of these results are doubtful; see the notes after them."], "thickness_at_the_crystal's_density_nm": 1.56, "r²SCAN+rVV10_phase": "Of the 48 bonds that its middle has as cut, it has broken 0, and it has made 0 new. As vectors they lie 0.06 Å from the crystal's, and have 98% of the differences between their lengths. The coordination there is 6.7. So it keeps its phase. It is only metastable, as another film that was found lies 1.93 eV a cell (161 meV per cation) lower in r²SCAN+rVV10, at the same lattice. Of the 48 bonds that that one's middle has as cut, it has broken 6, and it has made 0 new. As vectors they lie 0.49 Å from the crystal's, and have 110% of the differences between their lengths. The coordination there is 6.8. So it has left its phase, as it was cut. Of the compound's crystals that we calculated, each turned and strained to fit, the nearest to its middle is polar orthorhombic (Pca2₁), with the atoms a root-mean-square 0.13 Å off, and the next is non-polar orthorhombic (Pbcn), at 0.38 Å.", "energies": {"about": "The film's energy over that of its crystal and the gases, for the area of its two faces, so it's their mean. The cell takes up 4 NH3 and gives off 6 H2O, as free molecules at 0 K.", "surface_energy_J_per_m2": {"r²SCAN+rVV10": 5.615, "r²SCAN": 5.323, "PBEsol": 4.803, "LDA": 5.24, "one-shot HSE06": 4.889, "HSE06": 4.891, "spread_as_percent_of_the_main_value": 14}, "the_compound's_usual_phase": "monoclinic (P2₁/c)", "the_film's_energy_over_that_phase's_crystal_and_the_gases_meV_per_cation": {"r²SCAN+rVV10": 1570.5, "r²SCAN": 1510.9, "PBEsol": 1369.9, "LDA": 1463.4, "one-shot HSE06": 1410.9, "HSE06": 1410.3}, "its_own_crystal's_part_of_that_meV_per_cation": {"r²SCAN+rVV10": 60.9, "r²SCAN": 79.8, "PBEsol": 78.7, "LDA": 54.7, "one-shot HSE06": 96.6, "HSE06": 95.3}, "coverage": "3.87 × (3 O replaced by 2 N) per nm²", "energy_of_the_change_from_the_bare_film_eV": {"for": "each (3 O replaced by 2 N)", "r²SCAN+rVV10": 6.398, "r²SCAN": 6.353, "PBEsol": 5.563, "LDA": 5.768, "one-shot HSE06": 5.838, "HSE06": 5.836, "methods_agree_on_the_sign": "yes"}}, "r²SCAN+rVV10_stress": {"about": "The film's stress beyond its crystal's, as the mean of its two faces. It's positive where a face would shrink, and x is along the cell's first axis.", "surface_stress_N_per_m": {"xx": -7.55, "yy": -7.31, "xy": -4.13}}, "levels_eV": {"the_top's_vacuum_over_the_bottom's": {"r²SCAN+rVV10": -0.01, "r²SCAN": -0.01, "PBEsol": -0.01, "LDA": -0.01, "HSE06": -0.01}, "about_the_edges": "Against the vacuum beside each face. The film's own edges are its last filled and first empty levels, wherever in the film they lie. The crystal's edges are those of the bulk, placed by the mean potential at the middle layers' cations, so they leave out surface states and confinement.", "the_film's_own_edges": {"r²SCAN+rVV10": {"top": {"ionisation_energy": 4.99, "electron_affinity": 2.8}, "bottom": {"ionisation_energy": 5.0, "electron_affinity": 2.81}, "gap": 2.19}, "one-shot HSE06": {"top": {"ionisation_energy": 5.53, "electron_affinity": 2.52}, "bottom": {"ionisation_energy": 5.54, "electron_affinity": 2.53}, "gap": 3.01}, "HSE06": {"top": {"ionisation_energy": 5.41, "electron_affinity": 2.49}, "bottom": {"ionisation_energy": 5.41, "electron_affinity": 2.49}, "gap": 2.92}}, "the_crystal's_edges": {"r²SCAN+rVV10": {"top": {"ionisation_energy": 6.14, "electron_affinity": 1.56}, "bottom": {"ionisation_energy": 6.14, "electron_affinity": 1.56}, "gap": 4.58}, "one-shot HSE06": {"top": {"ionisation_energy": 6.86, "electron_affinity": 1.06}, "bottom": {"ionisation_energy": 6.87, "electron_affinity": 1.06}, "gap": 5.8}, "HSE06": {"top": {"ionisation_energy": 6.7, "electron_affinity": 0.99}, "bottom": {"ionisation_energy": 6.7, "electron_affinity": 0.99}, "gap": 5.71}}, "change_in_the_crystal's_ionisation_energy_from_the_bare_film_as_the_faces'_mean": {"r²SCAN+rVV10": -1.98, "one-shot HSE06": -1.98, "HSE06": -2.16, "methods_agree_on_the_sign": "yes"}}, "r²SCAN+rVV10_structure": {"about": "Coordinations are Hoppe's effective ones, with their weighted bond lengths. An anion's charge is Bader's, with its hydrogens'. A face's anions are those down to 1.2 Å under its outer layer of cations.", "space_group_within_0.05_A": "P-1", "its_cut_leaves_two_like_faces": true, "the_crystal": {"coordination": 6.7, "bond_A": 2.156, "bader_charge_e": 2.69, "anions": ["8 O on 4 cations at 2.23 Å, -1.34 e"]}, "layers_of_cations_from_the_top": {"coordination": [4.2, 6.7, 6.7, 6.7, 6.7, 4.2], "bond_A": [2.01, 2.171, 2.157, 2.157, 2.171, 2.01], "bader_charge_e": [2.36, 2.62, 2.68, 2.68, 2.62, 2.36]}, "spacings_between_them_A": [2.349, 2.603, 2.599, 2.603, 2.349], "their_changes_from_the_crystal's_percent": [-9.7, 0.0, -0.1, 0.0, -9.7], "each_face's_anions_and_any_foreign_ones_inside": {"top": ["1 N on 4 cations at 2.15 Å, -1.66 e", "1 O on 2 cations at 2.02 Å, -1.31 e", "2 O on 4 cations at 2.23 Å, -1.36 e"], "bottom": ["1 N on 4 cations at 2.15 Å, -1.66 e", "1 O on 2 cations at 2.02 Å, -1.31 e", "2 O on 4 cations at 2.23 Å, -1.36 e"], "inside": ["2 N on 4 cations at 2.07 Å, -1.57 e"]}, "cell_A": [[5.084, 0.0, 0.0], [0.0, 5.084, 0.0], [0.0, 0.0, 29.2]], "fractional_positions": {"O": "0.7500 0.2515 0.7594; 0.2488 0.2552 0.6887; 0.2512 0.7541 0.6749; 0.2470 0.2488 0.5996; 0.7501 0.7471 0.5963; 0.2503 0.7494 0.5818; 0.7456 0.2454 0.5785; 0.2489 0.2499 0.5097; 0.7493 0.7499 0.5081; 0.2493 0.7500 0.4919; 0.7493 0.2504 0.4904; 0.2519 0.2517 0.4215; 0.7495 0.7503 0.4182; 0.2496 0.7509 0.4037; 0.7515 0.2507 0.4004; 0.7492 0.7485 0.3251; 0.7498 0.2482 0.3113; 0.2494 0.2494 0.2406", "Zr": "0.5425 0.4686 0.7141; 0.9588 0.0360 0.7141; 0.0046 0.5166 0.6341; 0.5003 0.9869 0.6332; 0.9991 0.0002 0.5446; 0.5008 0.4984 0.5445; 0.4987 0.0006 0.4556; 0.0005 0.4988 0.4555; 0.5009 0.5140 0.3665; 0.9967 0.9843 0.3662; 0.0411 0.4654 0.2859; 0.4574 0.0329 0.2859", "N": "0.7514 0.7516 0.6874; 0.7497 0.2518 0.6677; 0.2496 0.2493 0.3323; 0.2492 0.7493 0.3126"}}, "notes_on_the_results": {"doubts": ["Any faces with which it leaves its phase are passed over, so its faces needn't be those that it has at other thicknesses.", "The bare film that its change counts from is only metastable, 0.03 J/m² over one that has left the phase, in r²SCAN+rVV10.", "No barrier towards the lower film was calculated, so this one may only rest on a shoulder on the way there."]}, "run_times": ["a crystal's r²SCAN+rVV10 relaxation in VASP, with steps from PET-MAD, 10 runs (12 to 24 atoms): 274 to 1,537 s each on 16 vCPUs (AMD EPYC, Intel Xeon).", "a search of the faces with the learned potential PET-MAD, 5 runs (34 to 36 atoms): 118 to 293 s each on 16 vCPUs (AMD EPYC, Intel Xeon).", "a film's r²SCAN+rVV10 relaxation in VASP, with steps from PET-MAD, 6 runs (34 to 36 atoms): 560 to 1,507 s each on 16 vCPUs (AMD EPYC, Intel Xeon).", "relaxations with the learned potential PET-MAD, 3 runs (34 to 36 atoms): 35 to 71 s each on 8 vCPUs (AMD EPYC, Intel Xeon).", "a film's single points in VASP, in r²SCAN+rVV10, r²SCAN, PBEsol and the LDA, with Bader's charges by critic2, 2 runs (34 to 36 atoms): 410 to 641 s each on 16 vCPUs (AMD EPYC, Intel Xeon).", "a film's one-shot HSE06 single point in VASP, after one in r²SCAN+rVV10, 2 runs (34 to 36 atoms): 400 to 607 s each on 16 vCPUs (AMD EPYC, Intel Xeon).", "a film's HSE06 single point in VASP, after one in r²SCAN+rVV10, 2 runs (34 to 36 atoms): 2,101 to 2,842 s each on 32 vCPUs (AMD EPYC).", "a crystal's single points in VASP, in r²SCAN+rVV10, r²SCAN, PBEsol and the LDA, with Bader's charges by critic2 (12 atoms): 151 s on 8 vCPUs (AMD EPYC).", "a crystal's one-shot HSE06 single point in VASP, after one in r²SCAN+rVV10, 3 runs (12 atoms): 97 to 197 s each on 8 vCPUs (AMD EPYC).", "a crystal's HSE06 single point in VASP, after one in r²SCAN+rVV10 (12 atoms): 714 s on 16 vCPUs (AMD EPYC).", "a crystal's single points in VASP, in r²SCAN+rVV10, r²SCAN, PBEsol and the LDA, with Bader's charges by critic2, 2 runs (12 atoms): 155 to 179 s each on 16 vCPUs (AMD EPYC).", "a crystal's HSE06 single point in VASP, after one in r²SCAN+rVV10, 2 runs (12 atoms): 952 to 1,148 s each on 32 vCPUs (AMD EPYC).", "a molecule's r²SCAN+rVV10 relaxation in VASP, and its single points in the other functionals, 2 runs (3 to 4 atoms): 344 to 457 s each on 16 vCPUs (AMD EPYC, Intel Xeon).", "a crystal's r²SCAN+rVV10 relaxation in VASP, with steps from PET-MAD, 2 runs (12 atoms): 330 to 446 s each on 8 vCPUs (Intel Xeon)."]}